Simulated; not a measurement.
{"formula": "LiCa2CuH6", "space_group": "Fm-3m", "property": "refractive index and optical absorption", "method": {"name": "r²SCAN by independent particles, moved to HSE06's gap, without excitons, local fields, phonons or spin–orbit coupling", "program": "dft", "known_error": "In our tests on 54 crystals with direct gaps over 1.2 eV, it missed the refractive index measured below the gap by 3% on average, while Abbe numbers were about a quarter too high, and absorption near the edge was often only half the measured."}, "notes": ["The onsets share the error of HSE06's gap. In our tests on 80 compounds of Cu or Ag, HSE06 missed the measured gap by 0.35 eV on average, and was usually too narrow."], "caution": "Some of these results are doubtful; see the notes after them.", "values": {"refractive_index_at_long_wavelengths": 2.56, "electronic_permittivity": 6.53, "refractive_index_at_589_nm": 3.03, "abbe_number": null, "onset_of_direct_absorption_at_1_per_μm_eV": 1.72, "onset_above_band_gap_eV": 0.72, "onset_of_direct_absorption_at_10_per_μm_eV": 2.33, "direct_absorption_at_589_nm_per_μm": 4.1, "efficiency_of_an_ideal_solar_cell_0.5_μm_thick_by_direct_absorption_percent": 13.9}, "structure": {"cell": {"a": 7.218}, "sites": [["Li", "4a", 0, 0, 0], ["Ca", "8c", 0.25, 0.25, 0.25], ["Cu", "4b", 0.5, 0.5, 0.5], ["H", "24e", 0.2548, 0, 0]], "relaxed_in": "r²SCAN", "starting_structure": "a calculated one from the Open Quantum Materials Database"}, "ground_state": {"method": "r²SCAN", "program": "dft", "energy_above_hull_meV_per_atom": 48, "magnetic_order": "none"}, "notes_on_the_results": {"notes": ["Every transition is moved up by 0.53 eV, which makes the least direct gap 1.01 eV, as in HSE06. That is also its band gap.", "The transition across r²SCAN's least direct gap, at X, is forbidden or nearly so: its Kane energy 2|p|²/m is under 0.01 eV. The first transition at that point whose mean Kane energy is 1 eV or more lies 0.69 eV higher.", "Direct absorption that is under 1 per μm, but can still matter in a thick piece, begins at the least direct gap of 1.01 eV.", "Up to 8 eV, the mean ε₂, smoothed by 0.1 eV, has peaks of 10 at 3.8 eV and 6.6 at 7.5 eV.", "Light of 589 nm lies above the direct gap, so the index there is the real part of a complex one, which we haven't tested and which can change fast with the wavelength. The index rises by 0.2167 from 656 to 486 nm, for an Abbe number of 9.4, which doesn't count, since the crystal absorbs at or near those wavelengths.", "Sunlight (AM1.5G) offers 47.9 mA/cm² above the band gap of 1.01 eV, of which a film 500 nm thick on a mirror, with no reflection at its front, absorbs 21.7. With only the radiative loss of a perfect absorber with that gap, a film's efficiency would be 13.9%. That is as uncertain as the absorption near the edge.", "The shift exceeds the gap that it corrects, so the strength of the absorption near the edge is uncertain.", "The remaining notes are on the crystal's structure and ground state.", "In r²SCAN, a gap as narrow as this crystal's is often half the real one, or less."]}, "run_times": {"this_property": ["HSE06 single point (10 atoms, 6×6×6 k-mesh): 12 s on 16 vCPUs (Intel Xeon).", "r²SCAN single point with independent-particle optics (10 atoms, 7×7×7 k-mesh, 59 bands, k·p interpolation between the k-points): 22 s on 4 vCPUs (Intel Xeon).", "r²SCAN single point with independent-particle optics (10 atoms, 7×7×7 k-mesh, 1 k-point for the optics, 22 empty bands): 7 s on 4 vCPUs (Intel Xeon).", "Together these used 5.1 vCPU-minutes."]}}